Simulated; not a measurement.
{"formula": "CuAuZn6", "space_group": "P-1", "property": "optical response and colour of a metal", "method": {"name": "r²SCAN", "program": "dft", "known_error": "In our tests on 21 metals, its reflectance near 633 nm missed the measured one by 4 percentage points in the median, but by 19 to 28 in copper, TiN and AuAl₂, and in an earlier test by 38 in VN."}, "notes": ["The spectrum is that of independent particles, without local fields or spin–orbit coupling. The free electrons' damping isn't calculated, but taken as 0.1 eV. The transitions between bands are smeared by 0.1 eV, and their lifetimes, which would smooth peaks and dips, are left out.", "A reflectance is a flat surface's at normal incidence, and the colour is that of its mirror reflection in daylight. They and ε are means over polarisations. The film is free-standing and has that mean ε, and the sunlight is AM1.5G. The sphere is far smaller than the wavelength, and a value for a range is a mean over photon energy. The dip is the lowest clear local minimum from 390 to 750 nm, and its place is only rough.", "The lowest plasmon is taken as the first energy at which ε₁ rises through zero with an ε₂ under 2, or under 5 if that zero is sharp. The strongest peak of energy loss can lie far higher. Over 8 eV ε₁ often grazes zero, so the plasmon can be many eV wide, and another zero could have counted. Its energy hasn't been tested against measurement.", "The remaining notes are on the crystal's structure and ground state.", "The crystal's structure is within 0.1 Å of space group R-3."], "values": {"unscreened_plasma_energy_of_free_electrons_eV": 7.24, "polarisation_of_plasmon_and_onset": "none, as they are those of the mean ε", "lowest_plasmon_eV": 12.2, "interband_onset_eV": null, "reflectance_percent": {"450 nm": 67, "550 nm": 64, "633 nm": 65, "650 nm": 66}, "permittivity_at_633_nm": {"ε1": -12, "ε2": 25}, "dip_in_reflectance": {"wavelength_nm": 570, "reflectance_percent": 64}, "interband_ε2": {"0.5 eV": 51, "0.75 eV": 36, "1 eV": 35, "1.25 eV": 35, "1.5 eV": 31, "2 eV": 24, "3 eV": 17, "5 eV": 4.1}, "plasmonic_quality_−ε1/ε2_at_633_nm": 0.48, "colour_CIELAB": {"L*": 84, "a*": 1, "b*": -2, "C*": 2}, "sunlight_absorbed_by_an_opaque_piece_percent": 27, "daylight_through_a_10_nm_film_percent": 16, "width_of_hyperbolic_range_eV": 0.0, "absorption_of_a_small_sphere_in_water_um2_per_um3": {"400 to 700 nm": 11, "700 to 1350 nm": 3.5}, "mean_interband_ε2_from_800_to_2500_nm": 37}, "structure": {"cell": {"a": 4.887, "b": 4.887, "c": 4.886, "alpha": 94.77, "beta": 94.72, "gamma": 95.08}, "sites": [["Cu", "1a", 0, 0, 0], ["Au", "1h", 0.5, 0.5, 0.5], ["Zn", "2i", 0.0301, 0.4447, 0.7529], ["Zn", "2i", 0.2466, 0.9689, 0.5559], ["Zn", "2i", 0.4445, 0.7527, 0.0303]], "relaxed_in": "r²SCAN", "starting_structure": "a calculated one from the Alexandria database"}, "ground_state": {"method": "r²SCAN", "program": "dft", "energy_above_hull_meV_per_atom": 56, "magnetic_order": "none"}, "notes_on_the_results": {"notes": ["With the transitions between bands, the lowest plasmon lies at 12.20 eV, where the mean ε₁ rises through zero and ε₂, with the free electrons' part, is 1.3.", "The mean ε₂ of the transitions between bands is already over 1 at 0.3 eV, the lowest energy that is looked at, so no onset is given. A clear window, in which it stays under 1 just above the plasmon, is looked for only where the plasmon lies under 5 eV.", "At 633 nm, by axis, ε is −22 + 36i at 58° from c, −7.3 + 19i at 33° from c and −6.6 + 20i at 39° from a. Depending on the polarisation, the reflectance runs from 61 to 74%, a contrast of 14 points by the unrounded values.", "The absorption of a small sphere of it in water has no strong, clear peak between 0.5 and 5 eV, but rises to 117 μm² per μm³ by 5 eV. The sphere's plasmon needs ε₁ near −3.5 and a small ε₂."]}, "run_times": {"this_property": ["r²SCAN single point with independent-particle optics (8 atoms, 588 k-points, 294-point k-mesh for the optics, 92 bands, k·p interpolation between the k-points): 43 s on 16 vCPUs (AMD EPYC)."]}}